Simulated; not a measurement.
{"formula": "BiRhS", "space_group": "P2_13", "property": "Bader charges", "method": {"name": "r²SCAN, with Bader's analysis of the density", "program": "our DFT code", "known_error": "In our tests on over 100 crystals, our DFT code's and VASP's mean charges of an element differed by 0.01 e in the median, and by about 0.3 e at most, in perchlorates, where our DFT code's match a calculation with all the electrons."}, "notes": ["A Bader charge is not an oxidation state: in a salt it's usually smaller, and in an alloy it also counts how the atoms share the space.", "Our own script averages the atoms' charges, and gives any maximum of the density on a bond between two like atoms of a non-metal or metalloid to those atoms.", "The values leave out spin–orbit coupling.", "The remaining notes are on the crystal's structure and ground state.", "The ground state's two gaps alone don't show whether spin–orbit coupling has inverted the bands.", "Without spin–orbit coupling, the gap in r²SCAN of a compound of Pb, Bi or Po can be far wider than the real one, as it is in PbTe and Bi₂Te₃.", "With spin–orbit coupling a gap in r²SCAN is usually too narrow, unless the bands are inverted, so it needn't be nearer the real one than the gap without."], "values": {"mean_charges_e": {"Bi": 0.72, "Rh": -0.04, "S": -0.68}, "mean_basin_volumes_Å3": {"Bi": 22.4, "Rh": 17.2, "S": 19.4}}, "structure": {"cell": {"a": 6.183}, "sites": [["Bi", "4a", 0.3722, 0.3722, 0.3722], ["Rh", "4a", 0.0205, 0.0205, 0.0205], ["S", "4a", 0.6185, 0.6185, 0.6185]], "relaxed_in": "r²SCAN", "starting_structure": "a calculated one from the Materials Project"}, "ground_state": {"method": "r²SCAN", "program": "our DFT code", "energy_above_hull_meV_per_atom": 0, "magnetic_order": "none"}, "run_times": {"this_property": ["Our DFT code, r²SCAN single point with Bader charges (12 atoms, 250 k-points): 13 s on 4 vCPUs (AMD EPYC)."]}}